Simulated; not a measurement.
{"formula": "Sc4Co2Ru", "space_group": "R-3m", "property": "Mössbauer parameters", "of": {"nucleus": "99Ru"}, "method": {"name": "r²SCAN", "program": "dft", "known_error": "In our tests its isomer shifts missed 11 measured ones by 0.06 mm/s on average, of a range of 1.9."}, "notes": ["The parameters are for atoms at rest. Velocities are for the γ ray of 89.4 keV. The coupling is eQVzz, for the excited level's tabulated quadrupole moment Q of +231 mb (Stone, IAEA, INDC(NDS)-0833, 2021).", "The hyperfine field rests on the calculated magnetic order, leaves out its orbital and dipolar parts, which can be as large, and isn't given as a value. In our tests on two oxides, with parallel spins, it was 0.9 and 2.9 times the measured one.", "The isomer shift is against Ru metal, from the density at the nucleus by a straight line that is fitted to the measured shifts of 11 sites. Four of those are complex ions, which we calculated in salts of our own choice. We haven't compared this nucleus's calculated couplings with measured ones.", "The gradients are those of the magnetic state, whose order, uneven filling of the orbitals or slight distortion can give a site a gradient or an asymmetry that the structure's symmetry forbids.", "The remaining notes are on the crystal's structure and ground state.", "r²SCAN puts the magnetic metals Cr, Fe and Co too low in energy beside many of their compounds, so one that has been made can seem unstable, most of all where that element is among its competing phases."], "caution": "The crystal's structure or ground state is in some doubt; see the notes after the results.", "structure": {"cell": {"a": 4.462, "c": 21.262}, "sites": [["Sc", "6c", 0, 0, 0.1263], ["Sc", "6c", 0, 0, 0.3782], ["Co", "6c", 0, 0, 0.2532], ["Ru", "3a", 0, 0, 0]], "relaxed_in": "r²SCAN", "starting_structure": "a calculated one from the Alexandria database"}, "values": {"sites": {"Ru": {"isomer_shift_mm_per_s": 0.0, "quadrupole_coupling_mm_per_s": 0.19, "Vzz_1e21_V_per_m2": 2.42, "asymmetry": 0, "Vzz_axis": "along c (towards a neighbouring Sc)", "contact_hyperfine_field_T": null}}}, "ground_state": {"method": "r²SCAN", "program": "dft", "energy_above_hull_meV_per_atom": 169, "magnetic_order": "antiferromagnetic", "kind_of_order_is_decided_in_this_method": false}, "notes_on_the_results": {"notes": ["At Ru the calculation gives a contact hyperfine field of size 5.3 T.", "By Löwdin's projections, Ru's d orbitals hold 7.67 electrons, and dxy + dx²−y² − (dxz + dyz)/2 − dz² is +0.01, with z along the axis of Vzz. These counts move charge from anions to cations, so they compare only between sites with like neighbours, and to about 0.03 electron. A positive imbalance makes Vzz more positive, but uneven p orbitals, which aren't counted, often outweigh it.", "The remaining notes are on the crystal's structure and ground state.", "The magnetic order is undecided, since the lowest states are too close to rank with confidence. Only some starts reach its moments, and DFT often gives such a metal moments that the real one lacks, so this one's may not be real."]}, "run_times": {"this_property": ["r²SCAN single point with electric field gradients, 2 runs (14 atoms, spin-polarised): 33 s (432 k-points) and 40 s (784 k-points) on 16 vCPUs (AMD EPYC).", "r²SCAN single point (14 atoms, 432 k-points, spin-polarised): 42 s on 16 vCPUs (Intel Xeon).", "Together these used 31 vCPU-minutes."]}}